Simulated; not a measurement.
{"reaction": "Mo(CO)5(SMe2) → Mo(CO)4(SMe2) + CO", "what": "Loss of CO from pentacarbonyl(dimethyl sulfide)molybdenum as a neutral molecule, in the gas", "ligands": {"CO": "carbonyl", "SMe2": "dimethyl sulfide"}, "about": "Each species is calculated as one uncharged molecule in vacuum, in its lowest form found, whatever its form in a real solid, liquid or vapour. Molecules are chosen to fill series, and some have never been made.", "series": ["Loss of CO from M(CO)5(SMe2) as a neutral molecule, in the gas", "Loss of CO from Mo(CO)5Z (Z neutral) as a neutral molecule, in the gas"], "method": {"program": "The DFT code, in Gaussian basis sets, with all electrons and scalar relativity (X2C).", "structures": "Shapes, conformers and spins were searched with the learned potential OrbMol-v2. The lowest few of each spin were then relaxed in PBE0-D3(BJ), which also gave the harmonic vibrations. That used x2c-TZVPPall on C and H, and the energies' basis on other atoms.", "energies": "Single points on those structures, each with a search for lower electronic states, in x2c-TZVPPall (quadruple zeta from K on) with added diffuse functions, and with no counterpoise correction. Open shells are unrestricted, and so is a singlet where that lowers it. Each species has the spin that is lowest in ωB97M-V, which is the main method. ωB97M(2) is a double hybrid. Its second-order term can fail badly for a partly filled d shell, above all in the first row.", "CCSD(T)": "On restricted Hartree–Fock orbitals, in x2c-TZVPPall, plus MP2's change on going to x2c-QZVPPall with added diffuse functions. Hf to Hg instead have cc-pwCVTZ-PP and cc-pwCVQZ-PP, with core potentials. The valence is correlated, with any shells just under it, and the rest is frozen. It isn't extrapolated to a complete basis.", "thermal_terms": "An ideal gas at 1 bar, of rigid rotors with PBE0-D3(BJ)'s unscaled harmonic vibrations. The entropy of modes under about 100 cm⁻¹ is damped by Grimme's formula. Only one conformer counts, so entropies and free energies of floppy molecules are rough. All the methods share these terms, and the spin–orbit shift.", "charges_and_bond_orders": "Intrinsic charges and spin populations come from the DFT code's own form of intrinsic atomic orbitals, and bond orders are Wiberg–Mayer indices in similar orbitals.", "spin_orbit_coupling": "Its shift is that of self-consistent two-component PBE0, in a triple-zeta basis with spin–orbit core potentials on heavy atoms. A light degenerate radical has its first-order lowering instead, and a free F, Cl or Br atom has its hydride's shift plus that lowering (an atom's from the DFT code's built-in PBE atom)."}, "check_against_measurements": "On 25 measured binding enthalpies of neutral ligands (mostly CO on transition metals, and amines and ethers on group 13), ωB97M-V is off by a mean of 13 kJ/mol (12%), and misses the marks that were set beforehand. Its changes between like molecules are 52% off, and 23 of the 27 clear ones have the right sign. The other methods' mean errors are PBE0-D3(BJ) 14% (a miss), r²SCAN-D4 17% (a miss), ωB97M(2) 27% (a miss), CCSD(T) 9.9% on 18. CCSD(T)'s leaves out 2 cases with a free Cu atom or opposed spins, withheld by a rule made after this check showed that such values can be far off.", "check_of_the_search": "Of 139 random reactions that were searched again, with 2.5 times the effort and other random starts, 0 of 263 species and 2 of 32 saddles came out over 4 kJ/mol lower. The largest fall in a barrier was 41 kJ/mol (13%). The reaction enthalpies moved by a mean of 0.1 kJ/mol (0.04%). That leaves out 1 whose repeat hadn't ended.", "products_less_reactants": {"enthalpy_at_298_K_kJ_per_mol": {"ωB97M-V": 144.2, "PBE0-D3(BJ)": 160.0, "r²SCAN-D4": 161.5, "ωB97M(2)": 155.0, "CCSD(T)": 147.2}, "agreement": "The 5 values agree on its sign. They span 17 kJ/mol, or 12% of ωB97M-V's.", "its_parts_kJ_per_mol": {"ωB97M-V electronic energy": 150.2, "spin–orbit shift": -0.1, "PBE0-D3(BJ) zero-point energy": -8.2, "heating to 298 K": 2.3}, "PBE0-D3(BJ)_entropy_at_298_K_J_per_mol_K": 155, "ωB97M-V_Gibbs_energy_at_1_bar_kJ_per_mol": {"298 K": 98, "500 K": 65, "700 K": 33}, "D3(BJ)_dispersion's_part_of_PBE0's_value_kJ_per_mol": 12.4}, "the_broken_bond_in_PBE0-D3(BJ)": {"ligand": "CO", "distances_Å": {"Mo–C": 2.047}, "bond_order": 0.81, "relaxed_force_constant_N_per_m": 202, "ligand's_intrinsic_charge_e": -0.06, "ligand's_Bader_charge_e": -0.25, "electronic_energy_to_part_the_unrelaxed_fragments_kJ_per_mol": 187, "their_relaxation_afterwards_kJ_per_mol": {"the rest": -20, "the ligand": -1}}, "ceilings_on_the_rate": {"method": "A rough ceiling, as no path was searched: the equilibrium constant, times the rate at which the two products would rejoin if every collision of hard spheres 5 Å across did so, and at most kT/h. A barrier to rejoining, a change of spin or the need to line up makes the real rate lower, perhaps by powers of ten. It's the forward rate alone, in the high-pressure limit, so a small molecule at a reactor's pressure can be far slower, and a surface far faster. The rates aren't checked against measurements, and an error of 10 kJ/mol changes one 8-fold at 300 °C. The methods share their entropies, whose error can be tenfold too, and isn't in the spread.", "200 °C": {"log10_of_the_rate_per_s": {"ωB97M-V": 2.2, "PBE0-D3(BJ)": 0.4, "r²SCAN-D4": 0.3, "ωB97M(2)": 1.0, "CCSD(T)": 1.8}, "spread_across_methods_in_powers_of_ten": 1.9, "in_ωB97M-V": {"set_by": "the products' parting", "ΔH_kJ_per_mol": 143, "log10_of_the_prefactor_of_exp(−ΔH/RT)_per_s": 17.9}}, "300 °C": {"log10_of_the_rate_per_s": {"ωB97M-V": 4.9, "PBE0-D3(BJ)": 3.5, "r²SCAN-D4": 3.4, "ωB97M(2)": 4.0, "CCSD(T)": 4.7}, "spread_across_methods_in_powers_of_ten": 1.6, "in_ωB97M-V": {"set_by": "the products' parting", "ΔH_kJ_per_mol": 142, "log10_of_the_prefactor_of_exp(−ΔH/RT)_per_s": 17.9}}, "400 °C": {"log10_of_the_rate_per_s": {"ωB97M-V": 6.9, "PBE0-D3(BJ)": 5.7, "r²SCAN-D4": 5.5, "ωB97M(2)": 6.0, "CCSD(T)": 6.6}, "spread_across_methods_in_powers_of_ten": 1.3, "in_ωB97M-V": {"set_by": "the products' parting", "ΔH_kJ_per_mol": 141, "log10_of_the_prefactor_of_exp(−ΔH/RT)_per_s": 17.8}}}, "species": [{"species": "Mo(CO)5(SMe2)", "name": "pentacarbonyl(dimethyl sulfide)molybdenum", "formula": "C7H6MoO5S", "spin": "singlet", "spins_tried": ["singlet", "triplet", "quintet"], "starts_relaxed": {"by the learned potential": 38, "by DFT, until clearly higher": 6}, "in_PBE0-D3(BJ)": {"bonds_to_the_centre": [{"ligand": "CO", "count": 3, "distances_Å": {"Mo–C": 2.034}, "bond_order": 0.85, "relaxed_force_constant_N_per_m": 211, "ligand's_intrinsic_charge_e": -0.09}, {"ligand": "CO", "count": 1, "distances_Å": {"Mo–C": 2.047}, "bond_order": 0.81, "relaxed_force_constant_N_per_m": 202, "ligand's_intrinsic_charge_e": -0.06}, {"ligand": "CO", "count": 1, "distances_Å": {"Mo–C": 1.981}, "bond_order": 1.01, "relaxed_force_constant_N_per_m": 273, "ligand's_intrinsic_charge_e": -0.08}, {"ligand": "SMe2", "count": 1, "distances_Å": {"Mo–S": 2.556}, "bond_order": 0.35, "relaxed_force_constant_N_per_m": 97, "ligand's_intrinsic_charge_e": 0.24}], "angles_degrees": {"C–Mo–C": [89, 90, 177, 179], "C–Mo–S": [90, 91, 179]}, "centre's_charge_e": {"intrinsic": 0.17, "Bader": 1.28}, "dipole_moment_D": 5.46, "highest_filled_level_eV": -6.35, "orbital_gap_eV": 4.61, "zero_point_energy_kJ_per_mol": 313.6, "entropy_at_298_K_J_per_mol_K": 562, "strongest_harmonic_infrared_bands_[cm⁻¹,km/mol]": [[397, 90], [617, 156], [2056, 5142], [2094, 121], [2175, 163]], "atoms_Å": "Mo 0.000 0.000 0.000; C 0.254 -1.186 -1.633; O 0.408 -1.850 -2.548; C -0.238 1.194 1.645; O -0.338 1.860 2.563; C 1.966 0.134 0.205; O 3.103 0.207 0.317; C 0.033 -1.645 1.203; O 0.087 -2.564 1.877; C 0.057 1.655 -1.189; O 0.122 2.582 -1.851; C -2.980 0.305 -1.920; S -2.540 -0.150 -0.237; C -3.005 -1.886 -0.284; H -2.737 1.359 -2.044; H -4.050 0.161 -2.067; H -2.413 -0.285 -2.638; H -4.074 -1.969 -0.479; H -2.782 -2.307 0.694; H -2.435 -2.416 -1.046"}}, {"species": "Mo(CO)4(SMe2)", "name": "tetracarbonyl(dimethyl sulfide)molybdenum", "formula": "C6H6MoO4S", "spin": "singlet", "spins_tried": ["singlet", "triplet", "quintet"], "starts_relaxed": {"by the learned potential": 58, "by DFT, until clearly higher": 9}, "in_PBE0-D3(BJ)": {"bonds_to_the_centre": [{"ligand": "CO", "count": 1, "distances_Å": {"Mo–C": 1.909}, "bond_order": 1.31, "relaxed_force_constant_N_per_m": 347, "ligand's_intrinsic_charge_e": -0.11}, {"ligand": "CO", "count": 1, "distances_Å": {"Mo–C": 1.972}, "bond_order": 1.05, "relaxed_force_constant_N_per_m": 273, "ligand's_intrinsic_charge_e": -0.1}, {"ligand": "CO", "count": 2, "distances_Å": {"Mo–C": 2.03}, "bond_order": 0.87, "relaxed_force_constant_N_per_m": 210, "ligand's_intrinsic_charge_e": -0.11}, {"ligand": "SMe2", "count": 1, "distances_Å": {"Mo–S": 2.505}, "bond_order": 0.39, "relaxed_force_constant_N_per_m": 83, "ligand's_intrinsic_charge_e": 0.23}], "angles_degrees": {"C–Mo–C": [87, 88, 89, 172], "C–Mo–S": [93, 101, 170]}, "centre's_charge_e": {"intrinsic": 0.19, "Bader": 1.21}, "dipole_moment_D": 6.46, "highest_filled_level_eV": -6.11, "orbital_gap_eV": 3.7, "zero_point_energy_kJ_per_mol": 292.0, "entropy_at_298_K_J_per_mol_K": 519, "strongest_harmonic_infrared_bands_[cm⁻¹,km/mol]": [[413, 45], [603, 43], [1996, 1105], [2039, 3039], [2140, 277]], "atoms_Å": "Mo 0.000 0.000 0.000; C -1.127 1.519 -0.259; O -1.815 2.436 -0.392; C 0.526 0.117 -1.897; O 0.821 0.200 -3.002; C -1.581 -1.128 -0.592; O -2.508 -1.673 -0.980; C 1.487 1.320 0.410; O 2.269 2.135 0.582; C -2.144 -0.716 2.763; S -0.392 -0.499 2.424; C -0.060 0.944 3.442; H -2.290 -0.897 3.828; H -2.476 -1.583 2.197; H -2.701 0.163 2.441; H -0.661 1.788 3.106; H 0.995 1.183 3.326; H -0.271 0.712 4.485"}}, {"species": "CO", "name": "carbon monoxide", "formula": "CO", "smiles": "[C-]#[O+]", "spin": "singlet"}], "run_times": ["search over shapes, conformers and spins, with the learned potential OrbMol-v2, 3 runs (2 to 20 atoms): 11 to 205 s each on 4 vCPUs (AMD EPYC, Intel Xeon).", "PBE0-D3(BJ) relaxations and vibrations, in the DFT code (20 atoms): 895 s on 16 vCPUs (AMD EPYC).", "single points in four functionals, with PBE0's charges and bond orders, in the DFT code (20 atoms): 113 s on 16 vCPUs (AMD EPYC).", "PBE0-D3(BJ) relaxations and vibrations, in the DFT code (18 atoms): 1,827 s on 8 vCPUs (AMD EPYC).", "single points in four functionals, with PBE0's charges and bond orders, in the DFT code (18 atoms): 373 s on 8 vCPUs (AMD EPYC).", "PBE0-D3(BJ) relaxations and vibrations, in the DFT code (2 atoms): 6 s on 4 vCPUs (AMD EPYC).", "single points in four functionals, with PBE0's charges and bond orders, in the DFT code (2 atoms): 9 s on 4 vCPUs (AMD EPYC).", "PBE0 single points without and with spin–orbit coupling, in the DFT code, 2 runs (18 to 20 atoms): 15 s each on 8 vCPUs (AMD EPYC).", "CCSD(T) in a triple-zeta basis, and MP2 in a quadruple-zeta one, in the DFT code (20 atoms): 47 s on one H100.", "CCSD(T) in a triple-zeta basis, and MP2 in a quadruple-zeta one, in the DFT code (18 atoms): 33 s on one H200.", "PBE0 single points without and with spin–orbit coupling, in the DFT code (2 atoms): 3 s on 4 vCPUs (AMD EPYC).", "CCSD(T) in a triple-zeta basis, and MP2 in a quadruple-zeta one, in the DFT code (2 atoms): 3 s on 4 vCPUs (AMD EPYC).", "PBE0-D3(BJ) single points of the two unrelaxed fragments, in the DFT code (18 atoms): 21 s on 8 vCPUs (AMD EPYC)."]}